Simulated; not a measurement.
{"material": "amorphous As₂₀In₈Se₄₆Te₂₆", "nominal_atomic_percent": {"As": 20.0, "In": 8.0, "Se": 46.0, "Te": 26.0}, "how_its_cells_were_made": "A learned potential (a NEP) cooled 6 melts of about 100 atoms (starting temperature 1200 K) at 0.7 K/ps, under 0.3 GPa, and another, PET-MAD, annealed them. VASP, in r²SCAN+rVV10 without spin, then relaxed each glass's atoms and volume at 0 K. The melts were cooled under a load, which was chosen to bring six trial glasses near their measured densities. So fast a quench leaves more disorder than a real glass has, and the composition may really crystallise or unmix.", "cell": "Number 3 of 6. One cell's values scatter about the glass's.", "atoms_in_the_cell": {"As": 20, "In": 8, "Se": 46, "Te": 26}, "structure": {"method": "A learned potential's quench, last relaxed in r²SCAN+rVV10 by our DFT code.", "cubic_cell_side_angstrom": 14.529, "positions_angstrom": {"As": [[12.74, 4.01, 11.43], [12.35, 5.68, 4.4], [4.45, 7.38, 4.85], [5.5, 7.82, 9.84], [6.27, 11.74, 8.48], [7.4, 8.91, 5.83], [6.98, 14.07, 4.13], [5.25, 3.9, 5.78], [11.99, 8.25, 12.88], [9.84, 1.66, 4.98], [14.1, 5.26, 8.54], [12.46, 11.89, 12.08], [9.17, 3.75, 2.23], [12.67, 7.0, 1.43], [13.74, 8.85, 8.8], [10.57, 8.19, 6.92], [0.85, 2.11, 9.73], [13.25, 13.18, 5.31], [2.91, 11.44, 5.56], [8.64, 12.27, 1.78]], "In": [[7.94, 7.73, 13.09], [3.81, 0.29, 7.12], [6.15, 8.25, 1.83], [1.9, 8.69, 3.11], [4.5, 3.53, 8.96], [13.42, 2.54, 6.19], [2.71, 9.86, 9.87], [4.25, 8.71, 13.13]], "Se": [[14.38, 4.62, 4.96], [8.56, 3.69, 4.53], [1.24, 4.47, 10.2], [9.13, 13.55, 13.32], [3.73, 12.07, 10.82], [1.26, 9.18, 0.65], [3.51, 4.97, 7.08], [10.93, 2.34, 7.01], [8.13, 0.36, 6.06], [0.93, 10.24, 4.92], [13.24, 13.78, 7.64], [11.63, 6.06, 6.68], [10.03, 9.16, 11.9], [12.38, 6.03, 10.11], [11.34, 1.03, 13.05], [6.54, 6.58, 3.87], [8.21, 10.56, 7.59], [13.69, 9.86, 12.1], [4.0, 10.71, 0.23], [2.55, 7.82, 11.45], [0.76, 7.25, 7.92], [13.57, 0.83, 4.12], [6.75, 3.41, 7.6], [6.27, 9.42, 11.53], [10.88, 12.92, 4.93], [8.04, 5.76, 10.92], [3.94, 1.1, 9.56], [9.61, 8.83, 4.82], [13.24, 7.83, 3.62], [7.65, 11.72, 3.89], [4.51, 9.47, 3.5], [7.91, 9.64, 0.59], [6.41, 2.37, 11.84], [8.55, 0.14, 2.3], [4.3, 1.76, 5.05], [5.56, 6.75, 14.31], [0.61, 10.76, 8.69], [7.51, 6.7, 6.91], [2.75, 6.28, 3.58], [4.59, 9.17, 8.1], [1.76, 13.25, 6.62], [11.77, 9.07, 0.63], [9.73, 5.96, 14.03], [12.92, 2.33, 9.73], [5.62, 12.89, 6.51], [1.15, 2.05, 7.38]], "Te": [[5.75, 1.68, 1.2], [2.73, 3.46, 13.11], [12.6, 13.37, 0.98], [13.83, 1.47, 13.57], [12.52, 9.87, 6.69], [6.09, 12.16, 14.3], [4.97, 4.51, 11.68], [11.6, 2.38, 2.54], [1.8, 0.19, 3.23], [2.05, 12.34, 12.7], [14.4, 13.53, 11.32], [11.07, 11.5, 9.7], [9.5, 6.28, 1.98], [0.45, 6.85, 0.13], [3.69, 12.7, 3.27], [0.66, 12.69, 1.65], [8.1, 7.66, 9.24], [8.65, 12.1, 11.4], [4.3, 14.42, 14.04], [10.24, 3.03, 11.74], [10.79, 13.99, 8.41], [13.62, 3.49, 1.05], [11.35, 11.57, 2.79], [3.73, 3.63, 1.11], [7.55, 13.91, 9.62], [7.73, 2.87, 13.95]]}}, "density": {"method": "The volume that VASP's r²SCAN+rVV10 gave after the learned potential's quench.", "known_error": "It was about 4% under the measured density in 32 chalcogenide glasses and films.", "g_per_cm3": 5.07}, "thermal_conductivity": {"method": "Calculated by the harmonic theory of Allen and Feldman, in r²SCAN+rVV10 without spin, by our plane-wave PAW DFT code. That relaxed the cell's atoms again at its volume, to 0.003 eV/Å, and found its force constants by perturbation theory, at 300 eV and Γ. They were interpolated to 4×4×4 wavevectors. The long-ranged forces of the Born charges are left out in this cell, where the filled and empty levels at that k-point, which may be a defect's, lie within 0.5 eV, and the levels there are smeared by 0.05 eV. A mode's diffusivity sums its couplings to the others by the heat flux, and we gave that sum's delta function a Gaussian's standard deviation of 0.32 meV, which is four spacings of the lower half of the modes. The modes have Bose–Einstein statistics, and the structure is frozen at every temperature. Anharmonicity, the long free paths of sound waves, any electrons' heat and a film's interfaces are left out.", "known_error": "It usually reads low, and it failed its check on changes. For about 35 chalcogenide glasses and films at room temperature, it gave a median of about 0.75 of the measured value, and 0.6 to 1.15 for eight in ten. Most bulk selenides read about 0.7, as did Ge₂Sb₂Te₅, the best-measured film, while one laboratory's films and two Te-rich glasses mostly read high. It followed the changes among bulk Ge–Ga–Se glasses, but among like tellurides it did worse than assuming none. Other temperatures are unchecked, and many such glasses soften or crystallise below 600 K.", "at_300_k_w_per_m_k": 0.14, "along_x_y_and_z_at_300_k_w_per_m_k": [0.145, 0.131, 0.143], "by_temperature_w_per_m_k": {"100 K": 0.13, "150 K": 0.136, "200 K": 0.138, "250 K": 0.139, "300 K": 0.14, "400 K": 0.141, "500 K": 0.141, "600 K": 0.141}}, "run_times": ["r²SCAN+rVV10 relaxation, perturbation theory and Allen–Feldman sums in our DFT code (100 atoms): 1,098 s on 16 vCPUs (AMD EPYC)."]}